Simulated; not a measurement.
{"step": "CHCHCHCHC* → CHCCHCHC* + H*", "face": "θ-CuAl₂(001)", "about": "Part of a network of reactions for the thermal atomic layer deposition of CuAl2 on itself. The slab was cut from the crystal at rev-vdW-DF2's lattice (a = 6.044, c = 4.870 Å), and is 7.1 Å thick, with its lowest 55% of atoms held and Al outermost. In rev-vdW-DF2 it had the lowest surface energy of 29 endings of 9 low-index faces that aren't polar, each in its smallest cell, at chemical potentials midway between those of the film's equilibria with its two neighbouring solids. In rev-vdW-DF2's tests of this slab with Cl, CO and an adatom, a finer k-mesh than the energies' moved an energy of adsorption by up to 0.07 eV (5.8%), a wider cell (where the site was the same) by 0.02 eV (1.8%), and more held layers by 0.10 eV (8.0%), where the percentages are of those energies' mean size. The film is taken to be this form of the crystal, though it may grow in another, or be amorphous.", "method": "Plane-wave PAW DFT in our DFT code. rev-vdW-DF2 made the structures and vibrations, from starts that learned potentials proposed, and r²SCAN+rVV10, optB88-vdW and RPBE are single points on those structures. optB88-vdW is close kin to rev-vdW-DF2, so their agreement shows little, and RPBE has no dispersion, so it binds large fragments too weakly. A star marks what is adsorbed. Each fragment is alone in its cell on a clean face, where a film that grows is crowded and rough. Energies are electronic, with no zero-point energy unless they say so. The slab is Al64Cu24, with its lowest 48 atoms held, in a cell of 1.46 nm² by 25 Å, with a dipole correction. Its k-mesh is 3×3 for structures and 3×3 for energies, which are extrapolated from a Gaussian smearing of 0.2 eV. Each energy had a search for lower electronic states. rev-vdW-DF2's also tested for a magnet, and the other methods have spin only where it found one. Wavenumbers are with the slab held still, so by the reduced mass the stretch of a bond to one of its atoms is too low, by up to about half where that atom is much the lighter. Reactants and products are each at their lowest found, and apart, from runs that aren't among those timed here. Atoms count as bonded within 1.22 times the sum of their covalent radii plus 0.1 Å, and hollows of different stacking aren't told apart.", "search": "The learned potential PET-MAD began 18 scans and 40 guesses with the bonds half made, and refined the lowest, which it also tried at 24 other places. Another learned potential climbed from 32 copies of the lowest tops. DFT tried 1 of the lowest paths, and a lower one may exist. Moves between sites and conformers are taken to be faster than the step. One calculator jumped between all these structures, which is the likely cause of any warning on its trajectory's energy.", "known_errors": ["Against 15 barriers of small molecules on Ru, Rh, Ir and NiAl, derived from measurements (three are those of functionals that match molecular beams, one of them RPBE), the mean absolute error was 0.41 eV (46% of the mean size) in rev-vdW-DF2, 0.50 (55%) in r²SCAN+rVV10, 0.35 (39%) in optB88-vdW and 0.16 (18%) in RPBE. On average rev-vdW-DF2 put the 7 from the gas 0.56 eV (77%) too low, the 5 splittings on the surface 0.29 eV (31%) too low and the 3 recombinations 0.28 eV (22%) too high. In rev-vdW-DF2, 29 differences between them of over 0.2 eV (0.87 on average) were 58% off, and 86% had the right sign. So rev-vdW-DF2 missed our pass mark (0.2 eV and 25%, with differences under 50% off and 85% right in sign). RPBE met it. Trends between faces are barely tested. No measured case had a halogen, a precursor or a large ligand, or was on Mo or a silicide.", "A random 162 steps were searched again on PET-MAD alone, about three times as hard and from another seed. In rev-vdW-DF2 its top was over 0.1 eV lower (about 14% of a typical barrier) in 24, and that much higher in 11. Only 10 of the lower ones were converged saddles that lead to the products, and those were at most 0.5 eV lower.", "As a test of the program alone, VASP made r²SCAN+rVV10 single points on the same structures for 1099 steps of smaller fragments without spin. Its barriers differed from our DFT code's by a mean 0.004 eV (0.6% of their mean size), and by at most 0.03."], "outcome": "The top is a saddle that was converged on DFT's forces, with a negative curvature along its mode. DFT relaxations from its two sides gave the structures before and after it. Those could stop at 0.05 eV/Å, so either may be a shelf and no true minimum.", "top_above_the_reactants_eV": {"rev-vdW-DF2": 0.65, "r²SCAN+rVV10": 0.54, "optB88-vdW": 0.71, "RPBE": 0.68, "range": "0.17 eV, 26% of their mean size (0.17 eV without RPBE)"}, "reaction_energy_eV": {"rev-vdW-DF2": -0.1, "r²SCAN+rVV10": -0.13, "optB88-vdW": -0.16, "RPBE": -0.18, "range": "0.08 eV, 56% of their mean size (0.06 eV without RPBE)", "signs": "agree"}, "rates": {"about": "By transition-state theory, at kT/h over the highest in free energy of the top and the two sides, with no tunnelling, diffusion or count of equivalent paths. Where two fragments meet, a constant is per site, and is to be multiplied by both coverages. The adsorbate's atoms vibrate harmonically on a rigid slab, with imaginary modes and those under 50 cm⁻¹ raised to that, which understates the entropy of what is loosely bound.", "°C": [200, 300, 400], "forward": {"rev-vdW-DF2_zero_point_change_to_the_top_eV": -0.15, "rev-vdW-DF2_prefactor_over_the_top_at_300_°C_per_s": "9.9e+12", "log10_rate_constant_per_s": {"rev-vdW-DF2": [7.7, 8.7, 9.4], "r²SCAN+rVV10": [8.8, 9.6, 10.1], "optB88-vdW": [7.0, 8.1, 8.9], "RPBE": [7.3, 8.4, 9.1], "range": [1.8, 1.5, 1.2], "range_without_RPBE": [1.8, 1.5, 1.2]}}, "backward": {"rev-vdW-DF2_zero_point_change_to_the_top_eV": -0.03, "rev-vdW-DF2_prefactor_over_the_top_at_300_°C_per_s": "4.3e+12", "log10_rate_constant_per_s": {"rev-vdW-DF2": [5.0, 6.4, 7.3], "r²SCAN+rVV10": [5.8, 7.0, 7.9], "optB88-vdW": [3.7, 5.3, 6.4], "RPBE": [3.8, 5.4, 6.5], "range": [2.1, 1.7, 1.5], "range_without_RPBE": [2.1, 1.7, 1.5]}}}, "in_rev-vdW-DF2": {"apart": {"CHCHCHCHC*": "C to 3 Al; C to 1 Al; C to 2 Al", "CHCCHCHC*": "C to 3 Al; C to 1 Al; C to 2 Al", "H*": "H to 1 Al"}, "along_the_path": {"before": {"eV_against_the_top_on_the_structures_mesh": -0.53, "parting_C6–H7_Å": 1.11, "bonded": "C to 3 Al; C to 1 Al (×3); C to 2 Al"}, "top": {"eV_against_the_top_on_the_structures_mesh": 0.0, "parting_C6–H7_Å": 1.57, "bonded": "C to 3 Al; C to 1 Al; H to 1 Al and 1 Cu; C to 2 Al"}, "after": {"eV_against_the_top_on_the_structures_mesh": -0.36, "parting_C6–H7_Å": 3.13, "bonded": "C to 3 Al; C to 1 Al; H to 1 Al and 1 Cu; C to 2 Al"}}, "at_the_top": {"bonds_to_the_slab_Å": {"C1–Al(s)": [1.95, 2.04, 2.08], "C6–Al(s)": [2.04], "H7–Cu(s)": [1.72], "H7–Al(s)": [1.88], "C8–Al(s)": [2.03, 2.03]}, "own_bonds_Å": {"C1–C2": 1.43, "C2–H3": 1.1, "C2–C4": 1.4, "C4–H5": 1.1, "C4–C6": 1.42, "C6–C8": 1.45, "C8–H9": 1.1}, "bader_charge_e": -3.85, "bader_charges_e": {"C1": -1.84, "C2": -0.02, "H3": 0.02, "C4": -0.04, "H5": 0.02, "C6": -0.55, "H7": -0.22, "C8": -1.23, "H9": 0.02}, "work_function_eV": {"clean": 4.06, "with_it": 3.98}, "d_band_centre_of_the_bonded_atoms_when_clean_eV": -3.8, "largest_move_of_a_slab_atom_Å": 0.62, "wavenumbers_cm-1": "744i 112 229 300 329 369 396 434 512 565 578 721 747 764 847 904 973 1056 1076 1135 1158 1240 1358 1398 2950 2990 3020", "structure_Å": "C1 0.00 0.00 1.32; C2 0.47 0.43 2.60; H3 0.23 -0.17 3.50; C4 1.30 1.55 2.76; H5 1.67 1.82 3.76; C6 1.65 2.28 1.60; H7 2.23 1.25 0.57; C8 2.53 3.42 1.44; H9 3.01 3.84 2.34; Al(s) -1.54 -0.71 0.34; Al(s) 0.44 1.59 0.11; Al(s) 1.34 -1.24 0.32; Cu(s) 2.71 0.63 -0.96; Al(s) 3.82 2.72 0.04; Al(s) 1.68 4.71 0.12"}}, "run_times": ["a search for a fragment's poses with the learned potential PET-MAD (97 atoms): 552 s on 16 vCPUs (AMD EPYC).", "a search for a step's saddles with the learned potential PET-MAD (97 atoms): 1,003 s on 16 vCPUs (AMD EPYC).", "rev-vdW-DF2 search for a saddle and its ends in our DFT code, with the learned potential PET-MAD choosing the steps (97 atoms): 612 s on 16 vCPUs (AMD EPYC).", "rev-vdW-DF2 relaxation of a slab in our DFT code (88 atoms): 45 s on 16 vCPUs (AMD EPYC).", "rev-vdW-DF2 single point on a slab in our DFT code, with a search for lower electronic states, 3 runs (88 to 97 atoms): 29 to 275 s each on 16 vCPUs (AMD EPYC).", "r²SCAN+rVV10 single point on a slab in our DFT code, with a search for lower electronic states, 2 runs (88 to 97 atoms): 112 to 143 s each on 16 vCPUs (AMD EPYC).", "optB88-vdW single point on a slab in our DFT code, with a search for lower electronic states, 2 runs (88 to 97 atoms): 32 to 39 s each on 16 vCPUs (AMD EPYC).", "RPBE single point on a slab in our DFT code, with a search for lower electronic states, 2 runs (88 to 97 atoms): 34 to 82 s each on 16 vCPUs (AMD EPYC, Intel Xeon).", "searches for saddles and their ends with a learned potential, and not DFT (97 atoms): 18 s on one shared H100.", "rev-vdW-DF2 force constants of an adsorbate by finite differences in our DFT code, 2 runs (97 atoms): 660 to 762 s each on 16 vCPUs (AMD EPYC)."]}